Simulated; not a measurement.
{"formula": "Y3ScAs4", "space_group": "P2/c", "property": "orbital make-up of the electronic states", "method": {"name": "r²SCAN, with Löwdin's projections of the states", "program": "our DFT code", "known_error": "In our tests on 61 crystals, our DFT code and VASP agreed within 0.05 eV on a centre and 1 point on a share nine times in ten, but another choice of orbitals often changes a share by 10 to 60% of itself, and typically moves a centre by 0.1 eV, or by 0.3 for an early metal's d and 0.7 for a metal's p."}, "notes": ["Our DFT code projects the states on free atoms' orbitals, made orthogonal by Löwdin's method, and our own script averages over energy, so counts and shares are approximate.", "A shell's centre is the mean energy of the middle 80% of its filled states, over all its element's atoms, and its marks are the means around their 10% and 90% points. Its count includes its share of the bonds, so a formally empty shell has one too.", "Energies are from the Fermi level, and states are counted down to −17 eV. A shell may have gaps between its marks, so its centre is a mean and needn't be a level. Weight in a distant band can pull a mark far out, and the centre too.", "Densities of states are of both spins, and are converged to about 5%, except beside narrow peaks and in dips. Those at the Fermi level are averaged over about 0.1 eV, so beside a steep edge they take in its tail.", "The rest of the states lies in shells that aren't named, such as most elements' outer s, or in no orbital, as between the atoms. Most metals' empty p shells aren't projected on, so their neighbours' counts and shares take in part of that weight.", "The d shells of Y and Sc are wide enough to take in part of the neighbours' states, so their weight in the filled states and at the Fermi level can be too high."], "values": {"filled_shells": {"Y 4d": {"electrons_per_atom": 1.9, "centre_eV": null, "lower_mark_eV": null, "upper_mark_eV": -1.3}, "Sc 3d": {"electrons_per_atom": 1.7, "centre_eV": -2.23, "lower_mark_eV": null, "upper_mark_eV": -1.2}, "As 4s": {"electrons_per_atom": 1.5, "centre_eV": -10.43, "lower_mark_eV": -10.9, "upper_mark_eV": -9.8}, "As 4p": {"electrons_per_atom": 4.0, "centre_eV": -2.36, "lower_mark_eV": -3.7, "upper_mark_eV": -1.2}}, "states_at_the_fermi_level_per_eV_per_atom": 0.08, "mean_states_per_eV_per_atom_in_ranges_from_the_fermi_level": {"−1.5 to 0 eV": 0.33, "−0.3 to 0 eV": 0.069, "0 to 0.3 eV": 0.089, "0 to 1.5 eV": 0.22}, "shares_at_the_fermi_level_percent": {"As 4p": 43, "Y 4d": 41, "Sc 3d": 14, "the rest": 2}, "states_at_the_fermi_level_per_eV_per_atom_of_its_element": {"Y 4d": 0.088, "Sc 3d": 0.087, "As 4s": 0.0, "As 4p": 0.068}}, "structure": {"cell": {"a": 7.031, "b": 8.124, "c": 7.036, "beta": 109.46}, "sites": [["Y", "2e", 0, 0.1239, 0.25], ["Y", "2e", 0, 0.6266, 0.25], ["Y", "2f", 0.5, 0.3737, 0.25], ["Sc", "2f", 0.5, 0.8764, 0.25], ["As", "4g", 0.2543, 0.3698, 0.5053], ["As", "4g", 0.2604, 0.1194, 0.9994]], "relaxed_in": "r²SCAN", "starting_structure": "a calculated one from the Alexandria database"}, "ground_state": {"method": "r²SCAN", "program": "our DFT code", "energy_above_hull_meV_per_atom": 19, "magnetic_order": "none"}, "notes_on_the_results": {"notes": ["Part of Y 4d lies far down, among the s bands, which pull its lower mark down to −9.3 eV, and can pull its centre too, which comes out at −2.93 eV, so neither is given as a value.", "Part of Sc 3d lies far down, among the s bands, which pull its lower mark down to −6.6 eV, so that isn't given as a value.", "Within 1.5 eV of the Fermi level the density of states, per eV and atom and averaged over about 0.1 eV, is highest (0.86) at the lower end of that range. Within 1.5 eV of the Fermi level it is lowest (0.067) at −0.10 eV."]}, "run_times": {"this_property": ["Our DFT code, r²SCAN single point with density of states (16 atoms, 180 k-points, 800-point k-mesh for the density of states): 2.8 min on 16 vCPUs (Intel Xeon)."]}}